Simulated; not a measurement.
{"formula": "Cs4Mn3SnCl12", "space_group": "Im-3m", "property": "refractive index and optical absorption", "method": {"name": "r²SCAN+U+rVV10 by independent particles, moved to HSE06's gap, without excitons, local fields, phonons or spin–orbit coupling", "program": "dft", "known_error": "We have no test on magnets, and in our tests on 54 other crystals with direct gaps over 1.2 eV, it missed the refractive index measured below the gap by 3% on average."}, "notes": ["In a magnet one shift for all transitions is crude, and those within an ion's own shell, which colour many such crystals, are missing.", "Spin–orbit coupling, which is left out, narrows the band gap by an estimated 0.12 eV, and may move the onsets by as much.", "The onsets share the error of HSE06's gap. We have no test on such magnets, and in our tests on 44 magnetic insulators of 3d metals HSE06 missed the measured gap by 0.7 eV on average.", "The remaining notes are on the crystal's structure and ground state.", "In our tests on five chlorides and bromides, the gap in r²SCAN with a U was up to 1.5 eV too narrow.", "With spin–orbit coupling a gap in r²SCAN+U+rVV10 is usually too narrow, so it needn't be nearer the real one than the gap without.", "r²SCAN+U+rVV10 can choose the wrong magnetic order, or give one to a crystal that really has none."], "caution": "The crystal's structure or ground state is in some doubt; see the notes after the results.", "values": {"refractive_index_at_long_wavelengths": 1.85, "electronic_permittivity": 3.44, "refractive_index_at_589_nm": 1.9, "abbe_number": 23, "onset_of_direct_absorption_at_1_per_μm_eV": 3.87, "onset_above_band_gap_eV": 0.09, "onset_of_direct_absorption_at_10_per_μm_eV": 4.32, "direct_absorption_at_589_nm_per_μm": 0, "efficiency_of_an_ideal_solar_cell_0.5_μm_thick_by_direct_absorption_percent": 0.1}, "structure": {"cell": {"a": 10.399}, "sites": [["Cs", "8c", 0.25, 0.25, 0.25], ["Mn", "6b", 0, 0.5, 0.5], ["Sn", "2a", 0, 0, 0], ["Cl", "12d", 0.25, 0, 0.5], ["Cl", "12e", 0.2638, 0, 0]], "relaxed_in": "r²SCAN+U+rVV10 (U = 1.7 eV on Mn)", "starting_structure": "a calculated one from the Alexandria database"}, "ground_state": {"method": "r²SCAN+U+rVV10", "program": "dft", "energy_above_hull_meV_per_atom": 15, "magnetic_order": "antiferromagnetic"}, "notes_on_the_results": {"notes": ["Every transition is moved up by 0.64 eV, which makes the least direct gap 3.85 eV, as in HSE06. The band gap in HSE06 is 3.78 eV, and without phonons nothing is absorbed between the two. The calculated cell, of 40 atoms, is nearly 8 copies of a smaller one, whose bands it folds together, so the least direct gap here may be an indirect gap of that smaller cell.", "The transition across r²SCAN+U+rVV10's least direct gap is weak: its Kane energy 2|p|²/m is 0.61 eV, as a mean over polarisations. The first transition at that point whose mean Kane energy is 1 eV or more lies 0.86 eV higher.", "Up to 11 eV, the mean ε₂, smoothed by 0.1 eV, has 5 peaks, of which the lowest in energy and the most prominent are 2.5 at 4.7 eV, 3.1 at 6.7 eV, 3.9 at 9.4 eV and 3.9 at 10.1 eV.", "The remaining notes are on the crystal's structure and ground state.", "The ground state's band edges weren't searched for again with spin–orbit coupling, so its gap with that may be too wide."]}, "run_times": {"this_property": ["HSE06 single point with band energies (40 atoms, 4 k-points, bands at 2 k-points, spin-polarised): 53 s on 32 vCPUs (Intel Xeon).", "r²SCAN+U+rVV10 single point with independent-particle optics (40 atoms, 32 k-points, 408 bands, k·p interpolation between the k-points, spin-polarised): 2.8 min on 16 vCPUs (Intel Xeon).", "r²SCAN+U+rVV10 single point with independent-particle optics (40 atoms, 32 k-points, 1 k-point for the optics, 114 empty bands, spin-polarised): 81 s on 16 vCPUs (Intel Xeon).", "Together these used 94 vCPU-minutes."]}}